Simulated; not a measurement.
{"formula": "BaTe", "space_group": "Fm-3m", "property": "relaxed structure and ground state", "method": {"name": "optB88-vdW", "program": "VASP 6.6.1", "in_general": "The crystal is relaxed with density functional theory in VASP, a plane-wave PAW code, using optB88-vdW, a nonlocal van der Waals functional, with spin. DFT starts from a learned potential's guess (PET-MAD or PET-OMat) where that lies near the starting structure, and from the starting structure too where the guess goes far. A few collinear magnetic orders are tried wherever a moment survives, and the relaxation keeps the starting symmetry unless such an order lowers it. All this is at 0 K, for perfectly ordered crystals, without zero-point energy, spin–orbit coupling or a Hubbard U. VASP gives the energies, forces and stresses, and our own optimiser moves the atoms and the cell, with the stress corrected for the finite cutoff.", "caveats": ["Spin–orbit coupling, which is left out, may narrow this gap. In our tests on 257 tellurides, pooled over methods from PBE and r²SCAN to hybrids and G₀W₀, it took 0.2 eV off the gap in the median, and up to 0.6."]}, "values": {"volume_Å3_per_atom": 43.27, "density_g_per_cm3": 5.08, "formation_energy_eV_per_atom": -1.905, "band_gap_eV": 1.62, "least_direct_gap_eV": 1.97, "magnetic_order": "none"}, "structure": {"cell": {"a": 7.021}, "sites": [["Ba", "4a", 0, 0, 0], ["Te", "4b", 0.5, 0.5, 0.5]], "relaxed_in": "optB88-vdW", "starting_structure": "a measured one from the Crystallography Open Database", "before_relaxation": {"space_group": "Fm-3m", "cell": {"a": 6.986}, "sites": [["Ba", "4a", 0, 0, 0], ["Te", "4b", 0.5, 0.5, 0.5]]}}, "measured": ["Measured at an unlisted temperature: a = 6.986 Å (Wyckoff, Crystal Structures, volume 1, 1963; COD 9008602). The relaxed volume is 1.5% larger."], "notes_on_the_results": {"notes": ["Relaxed BaTe: space group Fm-3m, 2 atoms in the primitive cell, 43.27 Å³ per atom, 5.08 g/cm³", "Neighbours: Ba has 6 Te at 3.51 Å [BaTe₆ octahedron]. Te has 6 Ba at 3.51 Å.", "Formation energy: −1.905 eV per atom, from bcc Ba (space group Im-3m) and trigonal Te (space group P3_121).", "Magnetism: no moments survive from a start with parallel spins.", "Band gap (optB88-vdW): 1.62 eV, indirect, from Γ to X. The least direct gap is 1.97 eV, at X. Spin–orbit coupling, which is left out, may narrow this gap. In our tests on 257 tellurides, pooled over methods from PBE and r²SCAN to hybrids and G₀W₀, it took 0.2 eV off the gap in the median, and up to 0.6."]}, "run_times": {"this_calculation": ["VASP, optB88-vdW single point (2 atoms, 4×4×4 k-mesh, spin-polarised, light settings): 15 s on 16 vCPUs (Intel Xeon).", "The learned potential PET-OMat, finite-difference Hessian to precondition DFT's relaxation, 2 runs (2 atoms): 7 to 8 s each on 4 vCPUs (AMD EPYC).", "VASP, optB88-vdW relaxation, 2 runs (2 atoms): 46 s (4×4×4 k-mesh, 4 steps) and 62 s (6×6×6 k-mesh, 3 steps) on 16 vCPUs (AMD EPYC).", "VASP, optB88-vdW single point with band energies (2 atoms, 5×5×5 k-mesh, bands at 65 k-points): 22 s on 16 vCPUs (AMD EPYC).", "Together these used 40 vCPU-minutes."]}}